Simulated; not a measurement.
{"formula": "ZrCoSn", "space_group": "P-62m", "property": "phonon-limited electrical resistivity", "method": {"name": "An attempt at harmonic phonons and their coupling to each spin's electrons by linear response in PBEsol, without spin–orbit coupling", "program": "dft", "known_error": "It leaves out magnons and disorder of the spins, and in our tests it gave 0.24 to 0.79 times the measured resistivities of seven magnets that are ordered at 300 K, and Fe's current a polarisation of 21%, against 77% measured in a film (arXiv:2412.20531)."}, "notes": ["It's in PBEsol since we don't run r²SCAN's linear response on magnets.", "The remaining notes are on the crystal's structure and ground state.", "r²SCAN puts the magnetic metals Cr, Fe and Co too low in energy beside many of their compounds, so one that has been made can seem unstable, most of all where that element is among its competing phases.", "r²SCAN can give a metal moments that are too large, or that the real one lacks, and can choose the wrong order."], "structure": {"cell": {"a": 7.137, "c": 3.598}, "sites": [["Zr", "3f", 0.3945, 0, 0], ["Co", "1a", 0, 0, 0], ["Co", "2d", "1/3", "2/3", 0.5], ["Sn", "3g", 0.736, 0, 0.5]], "relaxed_in": "r²SCAN", "starting_structure": "a measured one from the Crystallography Open Database"}, "values": {"resistivity_300K_microohm_cm": null}, "ground_state": {"method": "r²SCAN", "program": "dft", "energy_above_hull_meV_per_atom": 20, "magnetic_order": "antiferromagnetic"}, "notes_on_the_results": {"notes": ["No value is given. PBEsol loses its moments, so the response would be of another state than the ground state's. Either state may be the real one."]}, "run_times": {"this_property": ["PBEsol single point, 3 runs (9 atoms): from 10 s (686 k-points) to 23 s (686 k-points, spin-polarised) on 4 vCPUs (AMD EPYC), summing to 46 s.", "PBEsol relaxation (9 atoms, 297 k-points, 5 steps): 17 s on 4 vCPUs (AMD EPYC).", "Together these used 4.2 vCPU-minutes."]}}